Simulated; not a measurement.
{"formula": "NH4Zn4(NH3)(PO4)3", "space_group": "P-1", "property": "surface energy and band edges", "of": {"face": "(-1 1 1)", "termination": "H (out of H2Zn), with H (out of H3O) at 0.40 Å, half a plane of H4O2 at 0.85 Å, 2 N at 1.03 Å, H2O (out of H3O) at 1.29 Å, HZn (out of H2Zn) at 1.52 Å and O at 1.86 Å beneath it as cut"}, "method": {"name": "r²SCAN on a slab", "program": "dft"}, "notes": ["The cut isn't flat, but goes round some atoms.", "The cut breaks 4.5 Zn–O (1.93 to 2.00 Å) bonds per nm², besides 6.1 H···O (2.07 to 2.26 Å) hydrogen bonds, for the two new faces together.", "The slab is bare and stoichiometric. A learned potential (PET-OMat) chose its cut and starting positions, from which r²SCAN relaxed it, with its middle held.", "The remaining notes are on the crystal's structure and ground state.", "The gap in r²SCAN is typically 20 to 30% too narrow, by our tests."], "caution": "Some of these results are doubtful; see the notes after them.", "structure": {"cell": {"a": 5.18, "b": 7.979, "c": 15.908, "alpha": 94.11, "beta": 92.96, "gamma": 108.45}, "sites": [["Zn", "2i", 0.091, 0.4248, 0.1147], ["Zn", "2i", 0.1771, 1.0048, 0.892], ["Zn", "2i", 0.2145, 0.8348, 0.5401], ["Zn", "2i", 0.3852, 0.3643, 0.3702], ["P", "2i", 0.1788, 0.7581, 0.7267], ["P", "2i", 0.2141, 0.7974, 0.0516], ["P", "2i", 0.3696, 0.2421, 0.5621], ["O", "2i", 0.0164, 0.736, 0.6381], ["O", "2i", 0.0128, 0.6298, 0.081], ["O", "2i", 0.0333, 0.5966, 0.7727], ["O", "2i", 0.0637, 0.2096, 0.549], ["O", "2i", 0.15, 0.7939, 0.9539], ["O", "2i", 0.1769, 0.9632, 0.0967], ["O", "2i", 0.1804, 0.9338, 0.7732], ["O", "2i", 0.431, 0.0726, 0.585], ["O", "2i", 0.4725, 0.7654, 0.7123], ["O", "2i", 0.4884, 0.7087, 0.5221], ["O", "2i", 0.5014, 0.3859, 0.6337], ["O", "2i", 0.5087, 0.797, 0.0672], ["N", "2i", 0.171, 0.8496, 0.2783], ["N", "2i", 0.4551, 0.4005, 0.1104], ["H", "2i", 0.023, 0.9089, 0.2841], ["H", "2i", 0.0862, 0.7145, 0.2698], ["H", "2i", 0.2713, 0.8971, 0.2269], ["H", "2i", 0.3087, 0.8835, 0.3315], ["H", "2i", 0.3963, 0.4856, 0.9003], ["H", "2i", 0.4542, 0.3058, 0.0638], ["H", "2i", 0.4887, 0.6394, 0.834]], "relaxed_in": "r²SCAN", "starting_structure": "a calculated one from the Materials Project", "slab": {"atoms": 280, "thickness_A": 23.5, "surface_cell": {"a": 8.02, "b": 16.47, "gamma": 89.8}}}, "values": {"surface_energy_J_per_m2": null, "ionisation_energy_eV": null, "electron_affinity_eV": null}, "ground_state": {"method": "r²SCAN", "program": "dft", "energy_above_hull_meV_per_atom": 0, "magnetic_order": "none"}, "notes_on_the_results": {"notes": ["More than 3.5 Å below the face, neighbouring atoms move 1.1 Å against each other as the slab relaxes, so it may no longer be a piece of this crystal. So its figures are unreliable, and none is given as a value."], "on_the_method": {"known_error": "None applies, since it gives no value."}}, "run_times": {"this_property": ["The learned potential PET-OMat, first guess at the structure, which DFT may not use (56 atoms): 49 s on 4 vCPUs (AMD EPYC).", "The learned potential PET-OMat, screening and relaxations of candidate slabs, 4 runs: from 6.8 min (at most 128 atoms, 1 face) to 23 min (at most 128 atoms, 6 faces) on 16 vCPUs, summing to 62 min.", "r²SCAN relaxation in a fixed cell, 6 runs (cell with vacuum): from 57 s (168 atoms, 2 k-points, 12 steps) to 6.2 min (280 atoms, 2 k-points, 14 steps) on 16 vCPUs, summing to 16 min.", "r²SCAN single point, 10 runs: from 15 s (56 atoms, 36 k-points) to 3.4 min (168 atoms, 8 k-points, cell with vacuum) on 16 vCPUs, summing to 12 min.", "r²SCAN single point with band energies, 4 runs: from 6 s (56 atoms, 12 k-points, bands at 1 k-point) to 11 min (280 atoms, 6 k-points, bands at 17 k-points, cell with vacuum) on 16 vCPUs, summing to 15 min.", "HSE06 single point with band energies (56 atoms, 12 k-points, bands at 1 k-point): 29 s on 32 vCPUs (Intel Xeon).", "HSE06 single point (112 atoms, 3 k-points, cell with vacuum): 2.3 min on 16 vCPUs (Intel Xeon).", "Together these used 29 vCPU-hours.", "These runs were for 4 cuts of its faces together."]}}